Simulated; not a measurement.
{"step": "CH3CCHCCH3* → CH3CCHCCH2* + H*", "face": "θ-CuAl₂(101)", "about": "Part of a network of reactions for the thermal atomic layer deposition of CuAl2 on itself. The slab was cut from the crystal at rev-vdW-DF2's lattice (a = 6.044, c = 4.870 Å), and is 6.3 Å thick, with its lowest 42% of atoms held and Al and Cu outermost. In rev-vdW-DF2 its surface energy is 20% above that of the lowest face that was tried, (001), at chemical potentials midway between those of the film's equilibria with its two neighbouring solids. In rev-vdW-DF2's tests of this slab with Cl, CO and an adatom, a finer k-mesh than the energies' moved an energy of adsorption by up to 0.03 eV (2.5%), a wider cell (where the site was the same) by 0.01 eV (1.1%), and more held layers by 0.11 eV (10.4%), where the percentages are of those energies' mean size. By rev-vdW-DF2's static energies this ending would take up more Al even at the film's Al-poor limit, so a lone fragment here binds to a face that would probably be partly covered. The film is taken to be this form of the crystal, though it may grow in another, or be amorphous.", "method": "Plane-wave PAW DFT in our DFT code. rev-vdW-DF2 made the structures and vibrations, from starts that learned potentials proposed, and r²SCAN+rVV10, optB88-vdW and RPBE are single points on those structures. optB88-vdW is close kin to rev-vdW-DF2, so their agreement shows little, and RPBE has no dispersion, so it binds large fragments too weakly. A star marks what is adsorbed. Each fragment is alone in its cell on a clean face, where a film that grows is crowded and rough. Energies are electronic, with no zero-point energy unless they say so. The slab is Al48Cu24, with its lowest 30 atoms held, in a cell of 1.41 nm² by 22.5 Å, with a dipole correction. Its k-mesh is 2×2 shifted for structures and 3×3 shifted for energies, which are extrapolated from a Gaussian smearing of 0.2 eV. Each energy had a search for lower electronic states. rev-vdW-DF2's also tested for a magnet, and the other methods have spin only where it found one. Wavenumbers are with the slab held still, so by the reduced mass the stretch of a bond to one of its atoms is too low, by up to about half where that atom is much the lighter. Reactants and products are each at their lowest found, and apart, from runs that aren't among those timed here. Atoms count as bonded within 1.22 times the sum of their covalent radii plus 0.1 Å, and hollows of different stacking aren't told apart.", "search": "The learned potential PET-MAD began 18 scans and 40 guesses with the bonds half made, and refined the lowest, which it also tried at 24 other places. Another learned potential climbed from 32 copies of the lowest tops. DFT tried 3 of the lowest paths, and a lower one may exist. Moves between sites and conformers are taken to be faster than the step. One calculator jumped between all these structures, which is the likely cause of any warning on its trajectory's energy.", "known_errors": ["Against 15 barriers of small molecules on Ru, Rh, Ir and NiAl, derived from measurements (three are those of functionals that match molecular beams, one of them RPBE), the mean absolute error was 0.41 eV (46% of the mean size) in rev-vdW-DF2, 0.50 (55%) in r²SCAN+rVV10, 0.35 (39%) in optB88-vdW and 0.16 (18%) in RPBE. On average rev-vdW-DF2 put the 7 from the gas 0.56 eV (77%) too low, the 5 splittings on the surface 0.29 eV (31%) too low and the 3 recombinations 0.28 eV (22%) too high. In rev-vdW-DF2, 29 differences between them of over 0.2 eV (0.87 on average) were 58% off, and 86% had the right sign. So rev-vdW-DF2 missed our pass mark (0.2 eV and 25%, with differences under 50% off and 85% right in sign). RPBE met it. Trends between faces are barely tested. No measured case had a halogen, a precursor or a large ligand, or was on Mo or a silicide.", "A random 162 steps were searched again on PET-MAD alone, about three times as hard and from another seed. In rev-vdW-DF2 its top was over 0.1 eV lower (about 14% of a typical barrier) in 24, and that much higher in 11. Only 10 of the lower ones were converged saddles that lead to the products, and those were at most 0.5 eV lower.", "As a test of the program alone, VASP made r²SCAN+rVV10 single points on the same structures for 1099 steps of smaller fragments without spin. Its barriers differed from our DFT code's by a mean 0.004 eV (0.6% of their mean size), and by at most 0.03."], "outcome": "The top is a saddle that was converged on DFT's forces, with a negative curvature along its mode. DFT relaxations from its two sides gave the structures before and after it. Those could stop at 0.05 eV/Å, so either may be a shelf and no true minimum.", "top_above_the_reactants_eV": {"rev-vdW-DF2": 0.98, "r²SCAN+rVV10": 0.85, "optB88-vdW": 1.04, "RPBE": 1.09, "range": "0.24 eV, 24% of their mean size (0.19 eV without RPBE)"}, "reaction_energy_eV": {"rev-vdW-DF2": 0.06, "r²SCAN+rVV10": -0.24, "optB88-vdW": 0.13, "RPBE": 0.18, "range": "0.42 eV, 275% of their mean size (0.37 eV without RPBE)", "signs": "differ"}, "rates": {"about": "By transition-state theory, at kT/h over the highest in free energy of the top and the two sides, with no tunnelling, diffusion or count of equivalent paths. Where two fragments meet, a constant is per site, and is to be multiplied by both coverages. The adsorbate's atoms vibrate harmonically on a rigid slab, with imaginary modes and those under 50 cm⁻¹ raised to that, which understates the entropy of what is loosely bound.", "°C": [200, 300, 400], "forward": {"rev-vdW-DF2_zero_point_change_to_the_top_eV": -0.14, "rev-vdW-DF2_prefactor_over_the_top_at_300_°C_per_s": "5.5e+12", "log10_rate_constant_per_s": {"rev-vdW-DF2": [3.8, 5.4, 6.5], "r²SCAN+rVV10": [5.1, 6.5, 7.5], "optB88-vdW": [3.1, 4.8, 6.0], "RPBE": [2.5, 4.3, 5.6], "range": [2.6, 2.2, 1.9], "range_without_RPBE": [2.0, 1.7, 1.5]}}, "backward": {"rev-vdW-DF2_zero_point_change_to_the_top_eV": -0.02, "rev-vdW-DF2_prefactor_over_the_top_at_300_°C_per_s": "1.7e+13", "log10_rate_constant_per_s": {"rev-vdW-DF2": [3.6, 5.3, 6.5], "r²SCAN+rVV10": [1.7, 3.8, 5.2], "optB88-vdW": [3.7, 5.4, 6.6], "RPBE": [3.7, 5.4, 6.6], "range": [2.0, 1.6, 1.4], "range_without_RPBE": [2.0, 1.6, 1.4]}}}, "in_rev-vdW-DF2": {"apart": {"CH3CCHCCH3*": "C to 2 Al; C to 1 Al and 1 Cu", "CH3CCHCCH2*": "C to 1 Al; C to 1 Al and 1 Cu (×2); C to 1 Cu", "H*": "H to 1 Al and 1 Cu"}, "along_the_path": {"before": {"eV_against_the_top_on_the_structures_mesh": -0.97, "parting_C1–H3_Å": 1.1, "bonded": "C to 1 Al and 1 Cu (×2); C to 1 Cu"}, "top": {"eV_against_the_top_on_the_structures_mesh": 0.0, "parting_C1–H3_Å": 1.69, "bonded": "H to 1 Al; C to 1 Al and 1 Cu (×2); C to 1 Cu"}, "after": {"eV_against_the_top_on_the_structures_mesh": -0.87, "parting_C1–H3_Å": 2.96, "bonded": "C to 1 Al; H to 1 Al and 1 Cu; C to 1 Al and 1 Cu (×2); C to 1 Cu"}}, "at_the_top": {"bonds_to_the_slab_Å": {"H3–Al(s)": [1.68], "C5–Al(s)": [2.03], "C5–Cu(s)": [2.29], "C6–Cu(s)": [2.24], "C8–Al(s)": [1.99], "C8–Cu(s)": [2.32]}, "own_bonds_Å": {"C1–C5": 1.42, "C5–C6": 1.45, "C6–C8": 1.39, "C8–C9": 1.51}, "bader_charge_e": -2.0, "bader_charges_e": {"C1": -0.11, "C5": -0.72, "C6": -0.09, "C8": -0.71, "C9": 0.02}, "work_function_eV": {"clean": 4.6, "with_it": 4.25}, "d_band_centre_of_the_bonded_atoms_when_clean_eV": -3.3, "largest_move_of_a_slab_atom_Å": 0.37, "wavenumbers_cm-1": "983i 79 117 126 138 229 244 261 347 353 420 450 535 554 847 897 945 992 996 1022 1063 1172 1243 1299 1347 1410 1419 1421 1456 1567 2895 2909 2947 2970 2974 3052", "structure_Å": "C1 0.00 0.00 1.74; H2 -0.08 -0.27 2.81; H3 -0.19 -1.65 1.41; H4 1.02 0.01 1.36; C5 -0.99 0.84 1.17; C6 -2.25 0.88 1.87; H7 -2.31 0.25 2.78; C8 -3.41 1.55 1.52; C9 -4.62 1.35 2.40; H10 -4.44 0.58 3.18; H11 -5.51 1.05 1.83; H12 -4.89 2.30 2.91; Al(s) -0.97 -1.59 -0.07; Al(s) -0.49 1.93 -0.47; Cu(s) -2.69 0.18 -0.21; Al(s) -3.70 2.74 -0.06"}}, "doubts": ["Some of these results are doubtful; see the notes after them."], "notes_on_the_results": {"doubts": ["CH3CCHCCH3* moves an atom of the slab by 1.12 Å, so it doesn't simply lie on the face as that was cut."]}, "run_times": ["a search for a fragment's poses with the learned potential PET-MAD (84 atoms): 662 s on 16 vCPUs (AMD EPYC).", "a search for a step's saddles with the learned potential PET-MAD (84 atoms): 946 s on 16 vCPUs (AMD EPYC).", "rev-vdW-DF2 search for a saddle and its ends in our DFT code, with the learned potential PET-MAD choosing the steps, 2 runs (84 atoms): 416 to 704 s each on 16 vCPUs (AMD EPYC, Intel Xeon).", "rev-vdW-DF2 relaxation of a slab in our DFT code (72 atoms): 53 s on 16 vCPUs (Intel Xeon).", "rev-vdW-DF2 single point on a slab in our DFT code, with a search for lower electronic states, 3 runs (72 to 84 atoms): 18 to 683 s each on 16 vCPUs (AMD EPYC, Intel Xeon).", "r²SCAN+rVV10 single point on a slab in our DFT code, with a search for lower electronic states, 2 runs (72 to 84 atoms): 152 to 441 s each on 16 vCPUs (Intel Xeon).", "optB88-vdW single point on a slab in our DFT code, with a search for lower electronic states, 2 runs (72 to 84 atoms): 28 to 91 s each on 16 vCPUs (AMD EPYC, Intel Xeon).", "RPBE single point on a slab in our DFT code, with a search for lower electronic states, 2 runs (72 to 84 atoms): 21 to 45 s each on 16 vCPUs (AMD EPYC, Intel Xeon).", "searches for saddles and their ends with a learned potential, and not DFT (84 atoms): 9 s on one shared H100.", "rev-vdW-DF2 force constants of an adsorbate by finite differences in our DFT code, 2 runs (84 atoms): 419 to 667 s each on 16 vCPUs (AMD EPYC, Intel Xeon)."]}